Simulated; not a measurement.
{"formula": "Hf2Pd2InSb", "space_group": "I-42d", "property": "surface energy and band edges", "of": {"face": "(1 0 1)", "terminations": ["Pd, with HfSb at 0.72 Å beneath it as cut", "HfSb, with Pd at 0.66 Å beneath it as cut"]}, "method": {"name": "r²SCAN on a slab, with HSE06 for the band edges that are marked so", "program": "dft", "known_error": "In our tests on ten faces, ionisation energies were on average 0.4 eV off in HSE06 and 0.8 in r²SCAN, and up to 1.1 and 1.7 too low (MgO), and seven faces' affinities 0.3 and 0.4 eV off on average, and up to 0.9 and 1.2; the surface energy is untested."}, "notes": ["The cut breaks 8.9 Hf–Pd (2.73 to 2.75 Å), 8.9 Hf–Sb (3.16 to 3.24 Å), 6.7 Pd–Sb (2.72 Å), 4.5 Hf–In (3.16 Å) and 2.2 Pd–In (2.76 Å) bonds per nm², for the two new faces together.", "The slab's two sides differ, so its energy and stress are their means, and any pair of numbers is in the order of the terminations.", "The slab is bare and stoichiometric. A learned potential (PET-OMat) chose its cut and starting positions, from which r²SCAN relaxed it, with its middle held. A reconstruction may have been missed.", "The values leave out spin–orbit coupling.", "The remaining notes are on the crystal's structure and ground state.", "In an intermetallic compound, boride, carbide or silicide of a transition metal, the gap in r²SCAN can be too wide as well as too narrow."], "values": {"mean_surface_energy_J_per_m2": 1.7, "ionisation_energy_eV": [4.17, 4.18], "electron_affinity_eV": [3.71, 3.72], "ionisation_energy_hse06_eV": [4.19, 4.21], "electron_affinity_hse06_eV": [3.64, 3.66], "mean_tensile_surface_stress_averaged_over_directions_N_per_m": 1.2, "outer_atoms_move_out_from_slab_middle_A": [{"Pd": -0.17}, {"Hf": -0.29, "Sb": 0.05}]}, "structure": {"cell": {"a": 6.318, "c": 12.691}, "sites": [["Hf", "8c", 0, 0, 0.2449], ["Pd", "8d", 0.2566, 0.25, 0.125], ["In", "4a", 0, 0, 0], ["Sb", "4b", 0, 0, 0.5]], "relaxed_in": "r²SCAN", "starting_structure": "a calculated one from the Open Quantum Materials Database", "slab": {"atoms": 36, "thickness_A": 17.0, "surface_cell": {"a": 6.32, "b": 7.76, "gamma": 114.0}}}, "ground_state": {"method": "r²SCAN", "program": "dft", "energy_above_hull_meV_per_atom": 0, "magnetic_order": "none"}, "notes_on_the_results": {"notes": ["Another cut of this face gives 1.7 J/m²."]}, "run_times": {"this_property": ["The learned potential PET-OMat, first guess at the structure, which DFT may not use (12 atoms): 10 s on 4 vCPUs (AMD EPYC).", "The learned potential PET-OMat, screening and relaxations of candidate slabs, 3 runs (at most 128 atoms): from 48 s (1 face) to 4.4 min (13 faces) on 16 vCPUs, summing to 6.0 min.", "r²SCAN relaxation in a fixed cell, 13 runs (cell with vacuum): from 36 s (24 atoms, 16 k-points, 5 steps) to 3.2 min (72 atoms, 18 k-points, 4 steps) on 16 vCPUs, summing to 17 min.", "r²SCAN single point, 19 runs: from 17 s (48 atoms, 6 k-points, cell with vacuum) to 3.8 min (72 atoms, 45 k-points, cell with vacuum) on 16 vCPUs, summing to 26 min.", "r²SCAN single point, 6 runs: from 32 s (24 atoms, 9 k-points, cell with vacuum) to 73 s (24 atoms, 60 k-points) on 4 vCPUs (AMD EPYC), summing to 4.5 min.", "HSE06 single point with band energies (12 atoms, 75 k-points, bands at 4 k-points): 1.9 min on 16 vCPUs (Intel Xeon).", "r²SCAN single point with band energies (12 atoms, 75 k-points, bands at 1 k-point): 12 s on 4 vCPUs (AMD EPYC).", "r²SCAN single point with band energies, 2 runs (cell with vacuum): 69 s (36 atoms, 20 k-points, bands at 20 k-points) and 3.3 min (72 atoms, 10 k-points, bands at 14 k-points) on 16 vCPUs (AMD EPYC).", "HSE06 single point, 5 runs (cell with vacuum): from 69 s (24 atoms, 9 k-points) to 9.9 min (48 atoms, 8 k-points) on 16 vCPUs (AMD EPYC), summing to 22 min.", "Together these used 21 vCPU-hours.", "These runs were for 5 cuts of its faces together."]}}